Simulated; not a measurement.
{"formula": "WTcTe4", "space_group": "P1", "property": "magnetic ground state among collinear orders", "method": {"name": "r²SCAN+rVV10", "program": "dft", "known_error": "On metals with no moment on V to Ni or in an f shell in our tests, it told rightly whether a magnet has a net moment or is an antiferromagnet in 4 of 7, gave moments to 7 of 18 that have no magnetic order, and made weak magnets' moments several times too large. Its competing phases and elements may have used any of our builds. Put on one zero, their energies agreed within 0.13 meV per atom in nine of ten, but about one magnetic run in fifty ended in another state."}, "notes": ["The values leave out spin–orbit coupling."], "caution": "Some of these results are doubtful; see the notes after them.", "values": {"magnetic_order": "none", "kind_of_order_is_decided_in_this_method": true, "net_moment_μB_per_formula_unit": 0.0}, "structure": {"cell": {"a": 6.316, "b": 6.935, "c": 7.495, "alpha": 103.51, "beta": 101.74, "gamma": 90}, "sites": [["W", "1a", 0, 0, 0], ["W", "1a", 0.0027, 0.5002, 0.0027], ["Tc", "1a", 0.3801, 0.2867, 0.0202], ["Tc", "1a", 0.3799, 0.7226, 0.019], ["Te", "1a", 0.0434, 0.6801, 0.7292], ["Te", "1a", 0.0461, 0.1827, 0.7291], ["Te", "1a", 0.3295, 0.5774, 0.304], ["Te", "1a", 0.3436, 0.068, 0.2723], ["Te", "1a", 0.5539, 0.955, 0.8218], ["Te", "1a", 0.5681, 0.4475, 0.796], ["Te", "1a", 0.8054, 0.3091, 0.2178], ["Te", "1a", 0.805, 0.7999, 0.2175]], "relaxed_in": "r²SCAN+rVV10", "starting_structure": "a calculated one from the Alexandria database"}, "ground_state": {"method": "r²SCAN+rVV10", "program": "dft", "energy_above_hull_meV_per_atom": 9}, "notes_on_the_results": {"notes": ["The crystal's relaxation began in space group Cm with 6 atoms in the primitive cell, and didn't keep that symmetry.", "No lower state came from starting with parallel or opposed spins.", "The ground state's bands, in r²SCAN+rVV10, touch or overlap only slightly, and that functional can close a real gap.", "Spin–orbit coupling takes the ground state's density of states at the Fermi level from 0.05 to 0.07 per eV per atom. The coupling's change in the states at the Fermi level is only rough, above all near a band's edge, since its tetrahedra aren't corrected for the bands' curvature. The states vary steeply with energy near the Fermi level, so their average can be far from the density at that level itself."]}}